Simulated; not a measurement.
{"formula": "Rh2VSn", "space_group": "I4/mmm", "property": "relaxed structure and ground state", "method": {"name": "revPBE", "program": "dft", "in_general": "The crystal is relaxed with density functional theory in a plane-wave PAW code, using revPBE, a GGA functional, with spin. DFT starts from a learned potential's guess (PET-MAD or PET-OMat) where that lies near the starting structure, and from the starting structure too where the guess goes far. A few collinear magnetic orders are tried wherever a moment survives, and the relaxation keeps the starting symmetry unless such an order lowers it. All this is at 0 K, for perfectly ordered crystals, without zero-point energy, spin–orbit coupling, a Hubbard U or long-range dispersion forces."}, "values": {"volume_Å3_per_atom": 15.65, "density_g_per_cm3": 9.96, "formation_energy_eV_per_atom": -0.399, "band_gap_eV": 0.0, "magnetic_order": "antiferromagnetic", "net_spin_moment_μB_per_formula_unit": 0.0, "largest_atomic_spin_moment_μB": 1.29}, "structure": {"cell": {"a": 4.11, "c": 7.412}, "sites": [["Rh", "4d", 0, 0.5, 0.25], ["V", "2a", 0, 0, 0], ["Sn", "2b", 0, 0, 0.5]], "relaxed_in": "revPBE", "starting_structure": "a measured one from the Crystallography Open Database", "before_relaxation": {"space_group": "I4/mmm", "cell": {"a": 4.062, "c": 7.291}, "sites": [["Rh", "4d", 0, 0.5, 0.25], ["V", "2a", 0, 0, 0], ["Sn", "2b", 0, 0, 0.5]]}}, "measured": ["Measured at an unlisted temperature: a = 4.062 Å and c = 7.291 Å (Suits, Solid State Communications 18, 423, 1976; COD 1522974). The relaxed volume is 4.1% larger."], "notes_on_the_results": {"notes": ["Relaxed Rh₂VSn: space group I4/mmm, 4 atoms in the primitive cell, 15.65 Å³ per atom, 9.96 g/cm³", "Neighbours: Rh has 4 V at 2.77 Å, 4 Sn at 2.77 Å and 4 Rh at 2.91 Å [cuboctahedron]. V has 8 Rh at 2.77 Å and 4 Sn at 2.91 Å [cuboctahedron]. Sn has 8 Rh at 2.77 Å and 4 V at 2.91 Å [cuboctahedron].", "Formation energy: −0.399 eV per atom, from fcc Rh (space group Fm-3m), bcc V (space group Im-3m) and grey Sn (space group Fd-3m).", "Magnetism: antiferromagnetic, with no net moment. Spins are parallel out to 4.11 Å, and opposed in half of the V–V pairs at 4.71 Å and in none at 5.81 Å. The spins form (001) layers 3.7 Å apart, two up and two down. The moments within atomic spheres, whose radii are about 0.4 of each atom's shortest bond and so grow with it, are V ±1.29 μB.", "This is the lowest state found from eight collinear starts. On the structure relaxed from parallel spins, rougher runs with fewer k-points give the states these energies in meV per V, by the share of V–V pairs that are opposed: this order (none at 4.11 Å, half at 4.71 Å and all at 7.40 Å), −7.2; none at 4.11 Å, all at 4.71 Å and none at 7.40 Å, −2.1; parallel, 0; half at 4.11 Å, half at 4.71 Å and all at 7.40 Å, +1.0; all at 4.11 Å, half at 4.71 Å and all at 7.40 Å, +13.9. With each relaxed and with the full k-points, this state lies 6.8 meV per V below parallel spins. The list leaves out further states, from +12.1 up.", "Band gap (revPBE): none, so it is a metal. The density of states at the Fermi level, averaged over about 0.1 eV, is 1.00 per eV per atom."]}, "run_times": {"this_calculation": ["revPBE single point, 11 runs: from 5 s (4 atoms, 600 k-points, light settings) to 20 s (8 atoms, 300 k-points, spin-polarised, light settings) on 4 vCPUs, summing to 1.7 min.", "revPBE single point, 3 runs (spin-polarised): from 8 s (8 atoms, 1,728 k-points) to 67 s (16 atoms, 864 k-points) on 16 vCPUs, summing to 96 s.", "revPBE relaxation (4 atoms, 600 k-points, spin-polarised, 5 steps): 17 s on 4 vCPUs (AMD EPYC).", "revPBE relaxation, 3 runs (spin-polarised): from 9 s (4 atoms, 3,456 k-points, 5 steps) to 62 s (16 atoms, 864 k-points, 4 steps) on 16 vCPUs, summing to 82 s.", "revPBE single point with band energies (16 atoms, 864 k-points, bands at 103 k-points, spin-polarised): 36 s on 16 vCPUs (AMD EPYC).", "Together these used 65 vCPU-minutes."]}}